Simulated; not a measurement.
{"step": "Ge• + HCl → Ge–Cl + H", "site": "a dangling bond on Ge, backed by two Ge and one O", "place": "0.6 Å into the Ge from interface 1, Ge(001) under SiO₂", "stack": "SiO₂ on Ge(001)", "series": ["a molecule that passivates one dangling bond and frees an H atom (at H98, a dangling bond on Ge, backed by two Ge and one O) in a stack of SiO₂ on Ge(001), by the molecule", "the step X• + HCl → X–Cl + H (X is the site's own atom), at the dangling bonds in a stack of SiO₂ on Ge(001)"], "model": "The clean cell has 201 atoms and is 11.4 × 11.4 Å in the plane. It repeats 17 Å of Ge and 12 Å of amorphous SiO₂, with no vacuum. In the plane the Ge has r²SCAN's lattice constant (a = 5.677 Å). The film is one small, fully bonded network of about 2.2 g/cm³, which stands in for the glass. The channel's atoms with one, two and three bonds to O number 2, 5 and 0 at interface 1, and 2, 6 and 0 at interface 2. The cell is one of 48 networks that were annealed by switching bonds under a model of springs, with four H atoms on chosen sorts of site. The learned potential PET-MAD relaxed the lowest, and r²SCAN chose among eight for a low energy, a clean gap, a small field in the channel and a usual density. The cell was aged until 47 anneals and pushes with PET-MAD proposed nothing that r²SCAN put 0.01 eV lower. r²SCAN then relaxed its atoms and its period. A real interface has many local structures, and this is only one.", "method": "Plane-wave PAW DFT in our DFT code, with waves that fade out about a cutoff of 510 eV and end at 561, the one k-point (¼, ¼, ¼) and 0.01 eV of Gaussian smearing. A model of springs sketched routes for this step, with its possible partners and the sides from which they meet. A learned potential followed those, and proposed 4 routes. The meta-GGA r²SCAN took a single point at each one's top, and relaxed the ends of each, with all atoms free in a fixed lattice. It ran a climbing-image nudged elastic band of five inner images on 3 of them, and the one with about the lowest top is given, with a preference for the named bonds and for low ends. The screened hybrid HSE06 then relaxed that route's ends and band again. The values in the double range-separated hybrid HISS and the long-range corrected hybrid LC-ωPBE are single points on HSE06's structures. The values in r²SCAN+rVV10 and the GGA RPBE are single points on r²SCAN's structures. The periodic images of each stage's fitted dipole are removed by this study's own model of layered dielectrics. Every functional's start, top and end were solved with a search for lower electronic states. This is one step at one site of one model, and another mechanism can be lower. The energies have no vibrations, tunnelling or temperature.", "known_errors": "Against 10 measured activation energies of H₂'s reaction with dangling bonds and of the H's loss, with zero-point terms, HSE06 was 0.35 eV off on average (16% of their size). That missed our marks, but beat predicting no change between like cases. The others' mean misses were: HISS 0.36 eV (17%), r²SCAN 0.39 eV (18%). At the Si and Ge of a channel, its barriers counted from H₂ in the gas were on average 0.33 eV too low (21%), and its energies to free an H atom 0.48 eV too high (18%). Some of the measured barriers count from H₂ dissolved in the oxide, which could move that first error by 0.1 eV (6%) either way. Those are all in Si, SiGe, SiC or SiO₂, and no other material's, passivant's or step's energy was checked. In 162 cases drawn at random, a wider search from another seed found a top over 0.1 eV lower in r²SCAN for 11, by up to 1.05 eV (65% of its barrier). In 124 cases, VASP's r²SCAN barrier on the same structures differed by 0.01 eV on average (0.9%). A site alone was relaxed once from the clean stack's structure, with no search for lower forms. ", "notes": ["In HSE06 and r²SCAN the H that is given off ends bonded to Ge86, and not as a free atom.", "In HSE06 and r²SCAN the program warned that an end may lie above its minimum, which would make the barrier from it too low.", "In HSE06 and r²SCAN an atom over 5 Å away moves by over 0.4 Å between the ends, so the energies may include a change in the stack itself.", "In HSE06 the path passes a well of at least 0.22 eV, so it is more than one step, and only one of its tops was climbed.", "In HSE06 the path dips at least 0.22 eV under its start on that side of the top, so the barrier from that dip is higher.", "In r²SCAN the path passes a well of at least 0.31 eV, so it is more than one step, and only one of its tops was climbed.", "In r²SCAN the path dips at least 0.31 eV under its start on that side of the top, so the barrier from that dip is higher."], "conventions": "The reaction energy is the end's less the start's. Each is this route's own local minimum, with the reactants or the products side by side, and their lowest form can lie well under it. Atoms keep their numbers in the clean stack, but for added ones and the site's own H, which follow those, and z runs across the layers. Each near atom is given in one periodic image, so a bond may cross the cell's edge. An IAO charge is an atom's charge in our DFT code's intrinsic atomic orbitals.", "bonds_in_HSE06": {"broken": ["Ge78–Ge86", "Cl202–H203"], "formed": ["Ge86–H203", "Ge94–Cl202"]}, "barrier_eV": {"HSE06": 1.32, "HISS": 1.56, "LC-ωPBE": 1.78, "r²SCAN": 1.27, "r²SCAN+rVV10": 1.28, "RPBE": 1.02}, "reverse_barrier_eV": {"HSE06": 0.72, "HISS": 0.95, "LC-ωPBE": 1.25, "r²SCAN": 0.67, "r²SCAN+rVV10": 0.67, "RPBE": 0.5}, "reaction_energy_eV": {"HSE06": 0.6, "HISS": 0.61, "LC-ωPBE": 0.53, "r²SCAN": 0.59, "r²SCAN+rVV10": 0.61, "RPBE": 0.53}, "eV over the neutral dangling bond alone and HCl in the gas": {"start": {"HSE06": 0.72, "HISS": 0.57, "LC-ωPBE": 0.46, "r²SCAN": 0.45, "r²SCAN+rVV10": 0.14, "RPBE": 1.56}, "top": {"HSE06": 2.04, "HISS": 2.13, "LC-ωPBE": 2.24, "r²SCAN": 1.71, "r²SCAN+rVV10": 1.41, "RPBE": 2.59}, "end": {"HSE06": 1.32, "HISS": 1.18, "LC-ωPBE": 0.99, "r²SCAN": 1.04, "r²SCAN+rVV10": 0.75, "RPBE": 2.09}}, "eV over the neutral passivated site alone and a free H atom": {"start": {"HSE06": -1.13, "HISS": -1.14, "LC-ωPBE": -1.15, "r²SCAN": -1.32, "r²SCAN+rVV10": -1.39, "RPBE": -0.97}, "top": {"HSE06": 0.19, "HISS": 0.42, "LC-ωPBE": 0.63, "r²SCAN": -0.05, "r²SCAN+rVV10": -0.12, "RPBE": 0.05}, "end": {"HSE06": -0.53, "HISS": -0.53, "LC-ωPBE": -0.62, "r²SCAN": -0.73, "r²SCAN+rVV10": -0.79, "RPBE": -0.45}}, "reaction_energy_between_the_separated_parts_eV": {"HSE06": 1.85, "HISS": 1.71, "LC-ωPBE": 1.61, "r²SCAN": 1.77, "r²SCAN+rVV10": 1.53, "RPBE": 2.54}, "agreement_of_the_functionals": {"spread_of_the_barrier": "0.76 eV, or 58% of HSE06's barrier", "all_give_the_reaction_energy_one_sign": true}, "paths": {"HSE06": {"distance_along_it_angstrom": [0.0, 1.7, 2.59, 4.37, 5.88, 6.87, 9.23], "uncorrected_energy_eV": [0.0, -0.22, -0.01, 1.32, 0.81, 0.75, 0.6], "lengths_angstrom": {"Ge78–Ge86": [2.48, 2.47, 2.46, 2.48, 2.63, 2.95, 3.53], "Ge86–H203": [3.88, 3.32, 3.09, 1.89, 1.62, 1.59, 1.55], "Ge94–Cl202": [2.91, 2.73, 2.74, 2.37, 2.14, 2.15, 2.16], "Cl202–H203": [1.32, 1.55, 1.33, 1.54, 2.91, 3.13, 3.15]}}, "r²SCAN": {"distance_along_it_angstrom": [0.0, 1.81, 2.81, 4.6, 6.08, 7.85, 9.67], "uncorrected_energy_eV": [0.0, -0.31, -0.01, 1.27, 0.81, 0.71, 0.59], "lengths_angstrom": {"Ge78–Ge86": [2.48, 2.47, 2.46, 2.48, 2.59, 3.18, 3.41], "Ge86–H203": [3.91, 3.35, 3.12, 1.87, 1.61, 1.57, 1.56], "Ge94–Cl202": [2.91, 2.62, 2.75, 2.38, 2.15, 2.15, 2.16], "Cl202–H203": [1.34, 1.68, 1.34, 1.57, 2.88, 3.22, 3.17]}}}, "hydrogen's_vibrations_in_r²SCAN": {"moving_atoms_with_all_others_held": ["H203"], "harmonic_modes_per_cm": {"start": [581, 804, 2125], "top": ["582i", 566, 881], "end": [571, 654, 1970]}, "zero_point_energy_to_add_eV": {"barrier": {"H": -0.128, "D": -0.09}, "reverse_barrier": {"H": -0.108, "D": -0.077}, "reaction_energy": {"H": -0.02, "D": -0.014}}}, "rates": {"about": "Estimates as (kT/h) exp(−barrier/kT), with any zero-point term above, and with no entropy or tunnelling. They are for atoms that already lie as at that end, so the supply of a reactant isn't in them. A barrier under 0.15 eV has none, nor has a path with no top between its ends, or an end that is held or that lies over a dip. The isotope ratio is from the harmonic partition functions of the modes above. An error of 0.1 eV is a factor of 18 at 125 °C, and of 6 at 400 °C.", "reverse at 125 °C": {"log10_per_second": {"HSE06": 5.2, "HISS": 2.3, "LC-ωPBE": -1.5, "r²SCAN": 5.8, "r²SCAN+rVV10": 5.8, "RPBE": 8.0}, "spread_in_decades": 9.5, "rate_over_that_with_D_for_every_moving_H": 2.6}, "reverse at 400 °C": {"log10_per_second": {"HSE06": 8.6, "HISS": 6.8, "LC-ωPBE": 4.6, "r²SCAN": 8.9, "r²SCAN+rVV10": 8.9, "RPBE": 10.2}, "spread_in_decades": 5.6, "rate_over_that_with_D_for_every_moving_H": 1.9}}, "electrons_in_HSE06": {"gap of Ge, eV": 0.67, "start": {"iao_charges": {"Cl202": -0.19, "H203": 0.24, "Ge94": 0.52}, "hirshfeld_spins": {"Ge94": 0.46, "Ge85": 0.1, "Ge86": 0.07}, "localised orbitals over the valence edge of Ge": [{"eV": -0.5, "spin": "up", "filling": 1.0, "largest_shares": {"Ge94": 0.34, "Ge85": 0.09, "Ge86": 0.06}}, {"eV": 0.77, "spin": "down", "filling": 0.0, "largest_shares": {"Ge94": 0.27, "Ge85": 0.09, "Ge86": 0.07, "Ge77": 0.04}}]}, "top": {"iao_charges": {"Cl202": -0.09, "H203": 0.1, "Ge94": 0.71}, "hirshfeld_spins": {"Cl202": 0.15, "H203": 0.11, "Ge86": 0.09, "Ge89": 0.08}, "localised orbitals over the valence edge of Ge": [{"eV": 0.4, "spin": "up", "filling": 1.0, "largest_shares": {"H203": 0.14, "Cl202": 0.11, "Ge89": 0.08, "Ge73": 0.06}}]}, "end": {"iao_charges": {"Cl202": -0.25, "H203": -0.04, "Ge94": 0.73}, "hirshfeld_spins": {"Ge78": 0.45}, "localised orbitals over the valence edge of Ge": [{"eV": 0.34, "spin": "down", "filling": 0.0, "largest_shares": {"Ge78": 0.35}}]}}, "ends_in_HSE06": {"start": [{"atom": "Cl202", "bonds_angstrom": {"H203": 1.323}}, {"atom": "H203", "bonds_angstrom": {"Cl202": 1.323}}, {"atom": "Ge94", "bonds_angstrom": {"O173": 1.78, "Ge85": 2.436, "Ge86": 2.465}, "bond_angles_degrees": [110.4, 110.5, 117.7]}], "end": [{"atom": "Cl202", "bonds_angstrom": {"Ge94": 2.156}}, {"atom": "H203", "bonds_angstrom": {"Ge86": 1.552}}, {"atom": "Ge94", "bonds_angstrom": {"O173": 1.768, "Cl202": 2.156, "Ge86": 2.402, "Ge85": 2.454}, "bond_angles_degrees": [90.3, 92.2, 100.9, 108.7, 122.7, 127.0]}]}, "near_atoms_in_HSE06_angstrom": {"start": {"H203": [1.42, 0.23, 1.47], "Cl202": [0.14, 0.55, 1.56], "Ge86": [-1.1, -0.85, -1.28], "Ge94": [-2.14, 1.09, -0.17], "O137": [0.54, -2.41, 1.72], "Ge89": [0.08, -2.63, 0.02], "Ge73": [0.37, 0.55, -2.74], "Ge81": [1.78, 2.1, -1.42], "O176": [3.06, 0.48, 1.47], "O173": [-2.75, 0.87, 1.49], "Ge90": [3.54, 0.94, -0.2], "Si120": [-0.3, -2.68, 3.08], "O157": [2.19, 2.81, 2.32], "Ge91": [0.82, 4.05, -0.26], "O131": [-0.18, -1.38, 4.03], "Si126": [3.08, 1.54, 2.72], "O172": [0.07, 3.88, 1.35], "Ge78": [-2.51, -2.24, -2.78], "O147": [-4.1, -1.23, 0.83], "Si115": [-3.81, -0.21, 2.05], "Ge85": [-3.86, 2.06, -1.6], "O134": [2.51, 0.6, 3.91], "Si129": [0.88, 3.65, 2.73], "O167": [0.04, 2.79, 3.8], "Ge88": [-1.01, 4.84, -1.65], "O175": [-4.61, 3.65, 1.32], "O170": [-2.7, 5.49, 1.32]}, "top, those over 0.1 Å from the start": {"H203": [0.0, 0.0, 0.0], "Cl202": [-0.27, 1.23, 0.89], "Ge86": [-0.99, -0.96, -1.3], "Ge94": [-2.38, 0.72, -0.07], "O137": [0.35, -2.15, 1.65], "Ge89": [0.08, -2.76, 0.01], "O173": [-3.04, 0.9, 1.56], "O157": [2.08, 2.72, 2.3], "Ge91": [0.91, 4.1, -0.26], "Si126": [2.97, 1.44, 2.72], "O172": [0.14, 4.09, 1.35], "O147": [-4.19, -1.23, 0.88], "Si115": [-3.98, -0.26, 2.16], "Ge85": [-3.75, 2.11, -1.56], "O134": [2.4, 0.54, 3.94], "O167": [-0.07, 2.85, 3.72], "O170": [-2.72, 5.38, 1.33]}, "end, those over 0.1 Å from the start": {"H203": [0.64, 0.38, 0.24], "Cl202": [-1.43, 2.74, 0.5], "Ge86": [-0.31, -0.35, -0.75], "Ge94": [-2.27, 0.82, 0.0], "Ge89": [0.18, -2.59, 0.05], "Ge73": [0.51, 0.73, -2.79], "Ge81": [1.91, 2.24, -1.44], "O176": [2.98, 0.32, 1.39], "O173": [-2.55, 0.42, 1.69], "Si120": [-0.25, -2.75, 3.12], "O157": [1.76, 2.46, 2.3], "Ge91": [1.01, 4.22, -0.26], "O131": [0.08, -1.66, 4.26], "Si126": [2.76, 1.26, 2.69], "O172": [0.4, 4.43, 1.41], "O147": [-4.36, -1.13, 0.92], "Si115": [-3.92, -0.26, 2.21], "Ge85": [-3.84, 1.9, -1.55], "O134": [2.21, 0.38, 3.93], "O167": [-0.41, 3.01, 3.63], "Ge88": [-0.87, 4.94, -1.63], "O175": [-4.37, 3.6, 1.28], "O170": [-2.64, 5.66, 1.26]}}, "other_routes_in_r²SCAN": ["Its top lies 0.79 eV under the given one's, and in it Ge85–Ge94 also breaks.", "Its top lies 0.01 eV under the given one's."], "run_times": ["r²SCAN relaxation in our DFT code (201 atoms): 65 s on 16 vCPUs (AMD EPYC).", "r²SCAN single point with a search for lower states in our DFT code, 6 runs (200 to 202 atoms): 143 to 563 s each on 16 vCPUs (AMD EPYC, Intel Xeon, Intel Xeon 6975P-C).", "sketches of the reaction's routes from a model of springs: 3 s on 2 vCPUs (AMD EPYC).", "searches for saddles and their ends with a learned potential, and not DFT (202 atoms): 61 s on one shared H100.", "r²SCAN single point in our DFT code, 4 runs (202 atoms): 103 to 316 s each on 16 vCPUs (AMD EPYC, Intel Xeon, Intel Xeon 6975P-C).", "r²SCAN relaxation of a reaction's end in our DFT code, 12 runs (200 to 202 atoms): 165 to 784 s each on 16 vCPUs (AMD EPYC, AMD EPYC 9755, Intel Xeon, Intel Xeon 6975P-C).", "r²SCAN elastic band in our DFT code, 3 runs (202 atoms): 1,486 to 6,676 s each on 32 vCPUs (AMD EPYC, Intel Xeon).", "HSE06 relaxation in our DFT code (201 atoms): 404 s on 16 vCPUs (AMD EPYC).", "HSE06 single point with a search for lower states in our DFT code (201 atoms): 45 s on one H200.", "HSE06 relaxation of a reaction's end in our DFT code, 2 runs (202 atoms): 503 to 1,008 s each on 32 vCPUs (AMD EPYC, AMD EPYC 9755).", "HSE06 elastic band in our DFT code (202 atoms): 389 s on one H100.", "HSE06 single point with a search for lower states in our DFT code, 4 runs (201 to 202 atoms): 826 to 2,093 s each on 32 vCPUs (AMD EPYC).", "HSE06 relaxation of a reaction's end in our DFT code (200 atoms): 33 s on one H100.", "HSE06 single point with a search for lower states in our DFT code (200 atoms): 53 s on one H100.", "HSE06 relaxation of a reaction's end in our DFT code (201 atoms): 2,131 s on 16 vCPUs (Intel Xeon).", "HISS single point with a search for lower states in our DFT code, 4 runs (201 to 202 atoms): 738 to 1,436 s each on 32 vCPUs (AMD EPYC).", "HISS single point with a search for lower states in our DFT code (201 atoms): 64 s on one H200.", "HISS single point with a search for lower states in our DFT code (200 atoms): 73 s on one H100.", "RPBE single point with a search for lower states in our DFT code, 6 runs (200 to 202 atoms): 155 to 437 s each on 16 vCPUs (AMD EPYC, Intel Xeon).", "r²SCAN+rVV10 single point with a search for lower states in our DFT code, 6 runs (200 to 202 atoms): 200 to 761 s each on 16 vCPUs (AMD EPYC, AMD EPYC 9755, Intel Xeon, Intel Xeon Platinum 8488C).", "LC-ωPBE single point with a search for lower states in our DFT code, 4 runs (201 to 202 atoms): 1,920 to 7,217 s each on 32 vCPUs (AMD EPYC, Intel Xeon).", "LC-ωPBE single point with a search for lower states in our DFT code, 2 runs (200 to 201 atoms): 75 to 88 s each on one H100.", "r²SCAN displacements of hydrogen in our DFT code, 3 runs (202 atoms): 645 to 1,567 s each on 16 vCPUs (Intel Xeon, Intel Xeon 6975P-C)."]}